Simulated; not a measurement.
{"formula": "Sc4PdGa3", "space_group": "P4/mmm", "property": "orbital make-up of the electronic states", "method": {"name": "r²SCAN, with Löwdin's projections of the states", "program": "our DFT code", "known_error": "In our tests on 61 crystals, our DFT code and VASP agreed within 0.05 eV on a centre and 1 point on a share nine times in ten, but another choice of orbitals often changes a share by 10 to 60% of itself, and typically moves a centre by 0.1 eV, or by 0.3 for an early metal's d and 0.7 for a metal's p."}, "notes": ["Our DFT code projects the states on free atoms' orbitals, made orthogonal by Löwdin's method, and our own script averages over energy, so counts and shares are approximate.", "A shell's centre is the mean energy of the middle 80% of its filled states, over all its element's atoms, and its marks are the means around their 10% and 90% points. Its count includes its share of the bonds, so a formally empty shell has one too.", "Energies are from the Fermi level, and states are counted down to −12 eV, or −17 for Sc 3d, Ga 4s and Ga 4p. A shell may have gaps between its marks, so its centre is a mean and needn't be a level. Weight in a distant band can pull a mark far out, and the centre too.", "Densities of states are of both spins, and are converged to about 5%, except beside narrow peaks and in dips. Those at the Fermi level are averaged over about 0.1 eV, so beside a steep edge they take in its tail.", "The rest of the states lies in shells that aren't named, such as most elements' outer s, or in no orbital, as between the atoms. Most metals' empty p shells aren't projected on, so their neighbours' counts and shares take in part of that weight.", "The d shell of Sc is wide enough to take in part of the neighbours' states, so its weight in the filled states and at the Fermi level can be too high."], "values": {"filled_shells": {"Sc 3d": {"electrons_per_atom": 1.9, "centre_eV": -2.1, "lower_mark_eV": -5.5, "upper_mark_eV": -0.3}, "Pd 4d": {"electrons_per_atom": 9.3, "centre_eV": -3.72, "lower_mark_eV": -4.4, "upper_mark_eV": -2.6}, "Ga 4s": {"electrons_per_atom": 1.2, "centre_eV": -6.75, "lower_mark_eV": -8.5, "upper_mark_eV": -3.4}, "Ga 4p": {"electrons_per_atom": 2.4, "centre_eV": -2.7, "lower_mark_eV": -6.2, "upper_mark_eV": -0.9}}, "states_at_the_fermi_level_per_eV_per_atom": 0.38, "mean_states_per_eV_per_atom_in_ranges_from_the_fermi_level": {"−1.5 to 0 eV": 0.47, "−0.3 to 0 eV": 0.41, "0 to 0.3 eV": 0.47, "0 to 1.5 eV": 1.08}, "shares_at_the_fermi_level_percent": {"Sc 3d": 64, "Ga 4p": 17, "Pd 4d": 6, "Ga 4s": 4, "the rest": 9}, "states_at_the_fermi_level_per_eV_per_atom_of_its_element": {"Sc 3d": 0.48, "Pd 4d": 0.17, "Ga 4s": 0.041, "Ga 4p": 0.17}}, "structure": {"cell": {"a": 3.339, "c": 13.253}, "sites": [["Sc", "2g", 0, 0, 0.1211], ["Sc", "2g", 0, 0, 0.3734], ["Pd", "1c", 0.5, 0.5, 0], ["Ga", "1d", 0.5, 0.5, 0.5], ["Ga", "2h", 0.5, 0.5, 0.2467]], "relaxed_in": "r²SCAN", "starting_structure": "a calculated one from the Alexandria database"}, "ground_state": {"method": "r²SCAN", "program": "our DFT code", "energy_above_hull_meV_per_atom": 25, "magnetic_order": "none"}, "notes_on_the_results": {"notes": ["Within 1.5 eV of the Fermi level the density of states, per eV and atom and averaged over about 0.1 eV, is highest (1.53) at +0.90 eV. Within 1.5 eV of the Fermi level it is lowest (0.37) at +0.05 eV."]}, "run_times": {"this_property": ["Our DFT code, r²SCAN single point with density of states (8 atoms, 363 k-points, 2,000-point k-mesh for the density of states): 12 s on 16 vCPUs (AMD EPYC)."]}}